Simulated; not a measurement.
{"material": "A free film of polar orthorhombic (Pca2₁) HfO2 with (110) faces, 8 layers of cations thick, at its crystal's own lattice, with 1 × (NH3 taken up) on each face of the cell", "series": ["A free film of polar orthorhombic (Pca2₁) HfO2 with (110) faces, 8 layers of cations thick, at its crystal's own lattice, with both faces ended alike. What changes is the ending.", "A free film of HfO2 with faces that come from the fluorite cube's {110}, 8 layers of cations thick, at its crystal's own lattice, with 1 × (NH3 taken up) on each face of the cell. What changes is the phase and its face.", "A free film of a compound in the phase polar orthorhombic (Pca2₁) with (110) faces, 8 layers of cations thick, at its crystal's own lattice, with 1 × (NH3 taken up) on each face of the cell. What changes is the compound.", "A free film of polar orthorhombic (Pca2₁) HfO2 with (110) faces, 8 layers of cations thick, at its crystal's own lattice, with n × (NH3 taken up) on each face of the cell. What changes is the number n."], "method": "Plane-wave PAW DFT in VASP 6.6.1, with static nuclei and a 600 eV cutoff, on a neutral periodic film of Hf16O32H6N2 with 14 Å of vacuum and a dipole correction. It was cut from the crystal's r²SCAN+rVV10 structure (indexed on a cell of 5.225, 5.015 and 5.038 Å at 90.0°, 90.0° and 90.0°), with a face of 5.038 × 7.242 Å at 90.0°. Energies are on a 2×1 k-mesh that is shifted off Γ. Levels are on a 2×2 one with Γ, which can miss a band's edge, and so are HSE06's energies, as differences from r²SCAN+rVV10's. One-shot HSE06 is HSE06's energy and levels on r²SCAN+rVV10's orbitals, without self-consistency. There is no vibrational energy, substrate or electrode. The learned potential PET-MAD, with an electrostatic term of ours, relaxed 660 arrangements of a face on 2 cuts of the crystal, with the inside held, and then 62 whole films. It also relaxed 4 starts made from the forms that like films take at another thickness or strain, in a smaller cell or in a like compound. With steps from PET-MAD, r²SCAN+rVV10 relaxed 3 structures, and this is the lowest that keeps the phase. The others ended +0.02 and +0.18 eV from it. No larger cell was searched, and no other phase unless this film or a like one fell into it. Every atom was free, with no symmetry. The other functionals' values are single points on that structure and on its crystal's. By our own marks, a film keeps its phase if at most a twentieth of its middle layers' bonds break, as few are new, and as vectors they lie within 0.35 Å of the crystal's on average. A bond that moves by over 1.2 Å counts as broken.", "known_errors": ["r²SCAN+rVV10's adsorption energies of water, with no vibrations, against 10 heats measured on oxides' powders: 39% off on average (our mark is 25%), and 10 are too large in size; the changes between them are 59% off (mark 50%), and 26 of 33 go the right way. This missed our marks.", "r²SCAN+rVV10's adsorption energies of water and ammonia, with no vibrations, against 6 from thermal desorption off single faces of TiO2 and MgO: 24% off on average (our mark is 25%), and 5 are too large in size; the changes between them are 40% off (mark 50%), and 6 of 6 go the right way. This met our marks.", "r²SCAN+rVV10's surface energies with water, against 7 measured on powders: 62% off on average (our mark is 25%), and 0 are too large in size; the changes between them are 92% off (mark 50%), and 13 of 17 go the right way. This missed our marks.", "The crystals' ionisation energies in HSE06, one-shot or self-consistent, against 9 from photoemission on oxides and GaN: 7% off on average (our mark is 10%), and 3 are too large in size; the changes between them are 71% off (mark 50%), and 24 of 27 go the right way. This missed our marks.", "A search with twice the effort, from another seed, found a lower form, by over 0.02 J/m², in 3 of 34 films with an ending or moved ions that keep their phase. The largest gain was 0.09 J/m², or 8% of their mean surface energy.", "The records give the forms so found, but a film with no such start may have missed as much.", "With hydrogen on the faces, the levels depend on which of several nearly tied arrangements is lowest. In 33 of our first 94 watered films with several forms, those within 0.1 eV of each other differed by over 0.5 eV in the vacuum's step, and by up to 1.9 eV, or 30% of an ionisation energy.", "In PBEsol, Quantum ESPRESSO's energies for each area differ from VASP's by 1.1% on average, in 82 of our bare films.", "On average over the 348 of our bare HfO2 films that had both, one-shot HSE06 differs from self-consistent HSE06 by 0.3% in the energy for each area, +0.05 eV (+0.6%) in the ionisation energy and +0.13 eV (+2.5%) in the gap.", "Another code, our DFT code, with its own PAW files, puts the polar, antipolar and tetragonal crystals' r²SCAN+rVV10 energies over the monoclinic's within 2.1 meV per cation of VASP's, and within 3.5%."], "thickness_at_the_crystal's_density_nm": 1.45, "r²SCAN+rVV10_phase": "Of the 78 bonds that its middle has as cut, it has broken 0, and it has made 0 new. As vectors they lie 0.06 Å from the crystal's. The coordination there is 6.8. So it keeps its phase.", "energies": {"about": "The film's energy over that of its crystal and the gases, for the area of its two faces, so it's their mean. The cell takes up 2 NH3, as free molecules at 0 K.", "surface_energy_J_per_m2": {"r²SCAN+rVV10": 1.313, "r²SCAN": 1.127, "PBEsol": 1.025, "LDA": 1.088, "one-shot HSE06": 1.018, "spread_as_percent_of_the_main_value": 22}, "the_compound's_usual_phase": "monoclinic (P2₁/c)", "the_film's_energy_over_that_phase's_crystal_and_the_gases_meV_per_cation": {"r²SCAN+rVV10": 418.6, "r²SCAN": 382.4, "PBEsol": 351.8, "LDA": 358.3, "one-shot HSE06": 361.8}, "its_own_crystal's_part_of_that_meV_per_cation": {"r²SCAN+rVV10": 44.8, "r²SCAN": 61.7, "PBEsol": 60.0, "LDA": 48.6, "one-shot HSE06": 71.9}, "coverage": "2.74 × (NH3 taken up) per nm²", "energy_of_the_change_from_the_bare_film_eV": {"for": "each (NH3 taken up)", "r²SCAN+rVV10": -1.731, "r²SCAN": -1.585, "PBEsol": -1.496, "LDA": -1.788, "one-shot HSE06": -1.489, "methods_agree_on_the_sign": "yes"}}, "r²SCAN+rVV10_stress": {"about": "The film's stress beyond its crystal's, as the mean of its two faces. It's positive where a face would shrink, and x is along the cell's first axis.", "surface_stress_N_per_m": {"xx": -2.16, "yy": 0.74, "xy": -0.04}}, "r²SCAN+rVV10_polarisation": {"cations'_mean_shift_against_the_anions_along_x_y_and_the_normal_A": {"in_the_crystal": [-0.287, 0.0, 0.0], "in_the_film's_middle": [-0.276, -0.001, 0.0]}, "about_that_shift": "The film's is the crystal's, plus the mean change in each middle cation's offset from the centre of the 8 anions that are its nearest in the unstrained crystal.", "that_shift_in_the_middle_along_the_crystal's_as_percent_of_it": 96}, "levels_eV": {"the_top's_vacuum_over_the_bottom's": {"r²SCAN+rVV10": -0.01, "r²SCAN": -0.01, "PBEsol": -0.01, "LDA": -0.01}, "about_the_edges": "Against the vacuum beside each face. The film's own edges are its last filled and first empty levels, wherever in the film they lie. The crystal's edges are those of the bulk, placed by the mean potential at the middle layers' cations, so they leave out surface states and confinement.", "the_film's_own_edges": {"r²SCAN+rVV10": {"top": {"ionisation_energy": 5.75, "electron_affinity": 1.47}, "bottom": {"ionisation_energy": 5.76, "electron_affinity": 1.48}, "gap": 4.28}, "one-shot HSE06": {"top": {"ionisation_energy": 6.42, "electron_affinity": 1.09}, "bottom": {"ionisation_energy": 6.44, "electron_affinity": 1.1}, "gap": 5.33}}, "the_crystal's_edges": {"r²SCAN+rVV10": {"top": {"ionisation_energy": 6.32, "electron_affinity": 1.31}, "bottom": {"ionisation_energy": 6.33, "electron_affinity": 1.33}, "gap": 5.01}, "one-shot HSE06": {"top": {"ionisation_energy": 7.07, "electron_affinity": 0.8}, "bottom": {"ionisation_energy": 7.09, "electron_affinity": 0.82}, "gap": 6.27}}, "change_in_the_crystal's_ionisation_energy_from_the_bare_film_as_the_faces'_mean": {"r²SCAN+rVV10": 0.09, "one-shot HSE06": 0.09, "methods_agree_on_the_sign": "yes"}}, "r²SCAN+rVV10_structure": {"about": "Coordinations are Hoppe's effective ones, with their weighted bond lengths. An anion's charge is Bader's, with its hydrogens'. A face's anions are those down to 1.2 Å under its outer layer of cations.", "space_group_within_0.05_A": "P1", "its_cut_leaves_two_like_faces": true, "the_crystal": {"coordination": 6.8, "bond_A": 2.131, "bader_charge_e": 2.66, "anions": ["4 O on 3 cations at 2.10 Å, -1.32 e", "4 O on 4 cations at 2.17 Å, -1.34 e"]}, "layers_of_cations_from_the_top": {"coordination": [5.9, 6.5, 6.8, 6.8, 6.8, 6.8, 6.6, 5.9], "bond_A": [2.088, 2.129, 2.125, 2.13, 2.13, 2.125, 2.126, 2.095], "bader_charge_e": [2.61, 2.65, 2.66, 2.66, 2.66, 2.66, 2.66, 2.61]}, "spacings_between_them_A": [1.451, 2.115, 1.537, 2.071, 1.536, 2.123, 1.435], "their_changes_from_the_crystal's_percent": [-7.6, 3.3, -2.1, 1.1, -2.2, 3.7, -8.6], "each_face's_anions_and_any_foreign_ones_inside": {"top": ["1 NH2 on 2 cations at 2.30 Å, -0.62 e", "4 O on 3 cations at 2.10 Å, -1.31 e", "1 OH on 1 cation at 1.97 Å, -0.67 e"], "bottom": ["1 NH2 on 1 cation at 2.09 Å, -0.62 e", "4 O on 3 cations at 2.09 Å, -1.30 e", "1 OH on 2 cations at 2.18 Å, -0.71 e"]}, "cell_A": [[5.038, 0.0, 0.0], [0.0, 7.242, 0.0], [0.0, 0.0, 31.8]], "fractional_positions": {"H": "0.8178 0.7640 0.7803; 0.0944 0.0407 0.7292; 0.2089 0.2510 0.7248; 0.5629 0.2125 0.2696; 0.2418 0.3167 0.2223; 0.4553 0.4859 0.2197", "O": "0.7942 0.8215 0.7535; 0.5010 0.5106 0.7016; 0.9861 0.5116 0.6934; 0.6012 0.0166 0.6799; 0.1016 0.8133 0.6637; 0.5895 0.6956 0.6333; 0.9929 0.2768 0.6333; 0.4905 0.3054 0.6330; 0.4960 0.0063 0.5889; 0.1002 0.6100 0.5883; 0.9971 0.9867 0.5849; 0.6079 0.4902 0.5602; 0.1088 0.2828 0.5469; 0.4940 0.7838 0.5225; 0.6084 0.1584 0.5199; 0.9943 0.7669 0.5187; 0.4944 0.4838 0.4750; 0.1084 0.0921 0.4739; 0.9943 0.4671 0.4711; 0.6087 0.9685 0.4469; 0.1060 0.7609 0.4333; 0.4966 0.2639 0.4090; 0.5981 0.6433 0.4056; 0.9956 0.2434 0.4048; 0.0842 0.5518 0.3605; 0.4937 0.9731 0.3604; 0.9931 0.9468 0.3602; 0.5957 0.4424 0.3321; 0.0847 0.2346 0.3115; 0.4861 0.7401 0.2994; 0.0023 0.7385 0.2926; 0.5856 0.1101 0.2896", "N": "0.0996 0.1526 0.7098; 0.3458 0.4082 0.2398", "Hf": "0.7472 0.7454 0.6945; 0.7426 0.2902 0.6853; 0.2496 0.5386 0.6462; 0.2554 0.0491 0.6423; 0.7463 0.2398 0.5793; 0.7446 0.7583 0.5763; 0.2444 0.0134 0.5314; 0.2440 0.5323 0.5274; 0.7435 0.7184 0.4662; 0.7445 0.2373 0.4624; 0.2449 0.4928 0.4174; 0.2465 0.0108 0.4146; 0.7523 0.2035 0.3514; 0.7481 0.7139 0.3471; 0.2414 0.9624 0.3084; 0.2489 0.5072 0.2998"}}, "run_times": ["a crystal's r²SCAN+rVV10 relaxation in VASP, with steps from PET-MAD (12 atoms): 430 s on 8 vCPUs (AMD EPYC).", "a search of the faces with the learned potential PET-MAD, 7 runs (48 to 56 atoms): 126 to 428 s each on 16 vCPUs (AMD EPYC, Intel Xeon).", "a film's r²SCAN+rVV10 relaxation in VASP, with steps from PET-MAD, 4 runs (48 to 56 atoms): 416 to 767 s each on 16 vCPUs (AMD EPYC, Intel Xeon).", "relaxations with the learned potential PET-MAD, 8 runs (48 to 56 atoms): 26 to 71 s each on 8 vCPUs (AMD EPYC, Intel Xeon).", "a film's single points in VASP, in r²SCAN+rVV10, r²SCAN, PBEsol and the LDA, with Bader's charges by critic2, 2 runs (48 to 56 atoms): 583 to 598 s each on 16 vCPUs (AMD EPYC).", "a film's one-shot HSE06 single point in VASP, after one in r²SCAN+rVV10, 2 runs (48 to 56 atoms): 619 to 767 s each on 16 vCPUs (AMD EPYC).", "a crystal's single points in VASP, in r²SCAN+rVV10, r²SCAN, PBEsol and the LDA, with Bader's charges by critic2, 2 runs (12 atoms): 138 to 257 s each on 8 vCPUs (AMD EPYC, Intel Xeon).", "a crystal's one-shot HSE06 single point in VASP, after one in r²SCAN+rVV10, 3 runs (12 atoms): 124 to 135 s each on 8 vCPUs (AMD EPYC, Intel Xeon).", "a crystal's r²SCAN+rVV10 relaxation in VASP, with steps from PET-MAD (12 atoms): 473 s on 16 vCPUs (AMD EPYC).", "a crystal's single points in VASP, in r²SCAN+rVV10, r²SCAN, PBEsol and the LDA, with Bader's charges by critic2 (12 atoms): 176 s on 16 vCPUs (AMD EPYC).", "a film's HSE06 single point in VASP, after one in r²SCAN+rVV10 (48 atoms): 3,309 s on 32 vCPUs (Intel Xeon).", "a crystal's HSE06 single point in VASP, after one in r²SCAN+rVV10 (12 atoms): 1,012 s on 32 vCPUs (AMD EPYC).", "a molecule's r²SCAN+rVV10 relaxation in VASP, and its single points in the other functionals (4 atoms): 344 s on 16 vCPUs (Intel Xeon)."]}